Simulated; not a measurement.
{"formula": "Pt2Ge", "space_group": "P-62m", "property": "relaxed structure and ground state", "method": {"name": "PBE", "program": "VASP 6.6.1", "in_general": "The crystal is relaxed with density functional theory in VASP, a plane-wave PAW code, using PBE, a GGA functional, with spin. DFT starts from a learned potential's guess (PET-MAD or PET-OMat) where that lies near the starting structure, and from the starting structure too where the guess goes far. A few collinear magnetic orders are tried wherever a moment survives, and the relaxation keeps the starting symmetry unless such an order lowers it. All this is at 0 K, for perfectly ordered crystals, without zero-point energy, spin–orbit coupling, a Hubbard U or long-range dispersion forces. VASP gives the energies, forces and stresses, and our own optimiser moves the atoms and the cell, with the stress corrected for the finite cutoff."}, "values": {"volume_Å3_per_atom": 15.87, "density_g_per_cm3": 16.14, "formation_energy_eV_per_atom": -0.344, "band_gap_eV": 0.0, "magnetic_order": "none"}, "structure": {"cell": {"a": 6.821, "c": 3.546}, "sites": [["Pt", "3f", 0.3776, 0, 0], ["Pt", "3g", 0.7159, 0, 0.5], ["Ge", "1a", 0, 0, 0], ["Ge", "2d", "1/3", "2/3", 0.5]], "relaxed_in": "PBE", "starting_structure": "a calculated one from the Materials Project", "before_relaxation": {"space_group": "P-62m", "cell": {"a": 6.744, "c": 3.541}, "sites": [["Pt", "3f", 0.3782, 0, 0], ["Pt", "3g", 0.7169, 0, 0.5], ["Ge", "1a", 0, 0, 0], ["Ge", "2d", "1/3", "2/3", 0.5]]}}, "notes_on_the_results": {"notes": ["Relaxed Pt₂Ge: space group P-62m, 9 atoms in the primitive cell, 15.87 Å³ per atom, 16.14 g/cm³", "Neighbours: Pt1 has 5 Ge (1 at 2.58 and 4 at 2.78 Å) and 6 Pt (2 at 2.91 and 4 at 2.92 Å). Pt2 has 4 Ge (2 at 2.46 and 2 at 2.63 Å) and 6 Pt (2 at 2.91 and 4 at 2.92 Å). Ge1 has 9 Pt (3 at 2.58 and 6 at 2.63 Å) [tricapped trigonal prism]. Ge2 has 9 Pt (3 at 2.46 and 6 at 2.78 Å). The shortest Ge–Ge distance is 3.55 Å.", "Formation energy: −0.344 eV per atom, from fcc Pt (space group Fm-3m) and Ge (space group Fd-3m).", "Magnetism: no moments. No lower state came from starting with parallel spins.", "Band gap (PBE): none, so it is a metal. Its electrons could fill whole bands, but these overlap the next by at least 1.32 eV. The density of states at the Fermi level, averaged over about 0.1 eV, is 0.20 per eV per atom."]}, "run_times": {"this_calculation": ["VASP, PBE single point, 4 runs (9 atoms): from 31 s (225 k-points, light settings) to 86 s (396 k-points) on 16 vCPUs, summing to 3.6 min.", "The learned potential PET-OMat, finite-difference Hessian to precondition DFT's relaxation, 2 runs (9 atoms): 8 to 10 s each on 4 vCPUs (AMD EPYC).", "VASP, PBE relaxation, 2 runs (9 atoms): 96 s (396 k-points, 2 steps) and 1.9 min (225 k-points, 3 steps) on 16 vCPUs.", "VASP, PBE single point with band energies (9 atoms, 396 k-points, bands at 98 k-points): 2.4 min on 16 vCPUs (Intel Xeon).", "Together these used 2.5 vCPU-hours."]}}